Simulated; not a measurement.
{"material": "amorphous Hf₀.₉Si₀.₁O₂ on Si", "family": "amorphous insulators on silicon, germanium and other cubic channels", "design": {"channel": "Si", "host": "Hf", "guest": "Si", "share": 0.1, "nitrogen": 0}, "what": "one periodic stack of amorphous Hf₀.₉Si₀.₁O₂ and Si(001), with two interfaces", "formula": "Hf34O92Si92", "method": "A stack is periodic, with two abrupt interfaces on Si(001), and has no native oxide, interlayer, hydrogen or fixed charge. The insulator has just enough extra anions to take the electrons of the faces' cut bonds. The insulator was melted and quenched between the faces by the learned potential PET-MAD, with every mass set to 25 u, under restraints that keep the channel whole, its back bonds free of anions, the anions apart and the film unpolarised. Then r²SCAN relaxed it for up to about eight steps at one k-point, with the channel's inner planes held, and lined up the two sides by the potentials at their atoms. The insulator's edges are medians over 6 cells of the glass alone, which PET-MAD quenched and r²SCAN relaxed. They are from PBE0 with 1/ε∞ of exact exchange, in one snapshot of PET-MAD's zero-point and 300 K vibrations. The channel's edges are HSE06's at r²SCAN's lattice, with the valence edge raised as spin–orbit coupling raises r²SCAN's. The code is our DFT code, but for the channel's lattice and spin–orbit shift and the glass's ε∞, which are VASP's.", "check_against_measurements": {"summary": "This method failed its check, against internal photoemission from one group on 12 channels and photoemission from seven groups on silicon. Between channels, a change in the insulator's conduction edge over the channel's valence edge was 0.68 eV off (root mean square), where 0.5 was allowed and predicting no change gives 0.70. A change of insulator was 0.69 eV off for electrons, against 0.64, and 0.87 for holes, against 0.92. Without silica, both were about twice as far off as predicting no change. Against internal photoemission, the conduction edges of insulators other than silica lay 0.5 eV too low on silicon, on average, and 0.5 eV too high on germanium. Barriers for holes were 0.7 eV too high on average, and Al₂O₃'s and HfO₂'s on silicon 0.9 to 2.3 eV too high. Nine of the alloy channels weren't compared, SiGe among them. The channel's gap, which the barrier for electrons subtracts, is unchecked, as are the density, the permittivity and the bonds.", "properties": {}}, "caveats": ["The potential feels no long-range field, and it sets where the ions near the interface end up, and so the interface's dipole. Melting eight pairs again in r²SCAN moved their mean barriers by up to 0.7 eV, and the standard errors leave that out.", "A stack has a gap if r²SCAN gives it over 0.3 eV at its one k-point. The others are averaged in, and the mean is unsound if they are the majority.", "By our own rule, a cell is partly crystallised if its cations' strongest Bragg peak is over half a perfect crystal's. Glassy ones have 0.15 to 0.4 of it, and some lie between.", "The hybrid's gaps of these glasses can miss those of real films by about 2 eV either way. Silica's is 9.9 eV against a measured 8.9 (Afanas'ev and Stesmans, 2000)."], "against_photoemission": "In this design's mean, the insulator's conduction edge over the channel's valence edge is within 0.1 eV of one group's measured value, and the barrier for holes is 0.54 eV above one group's measured value.", "this_stack": {"electron_barrier_ev": 1.412, "hole_barrier_ev": 3.949, "r2scan_gap_at_one_k_point_ev": 1.261}, "mean_of_all_stacks": {"electron_barrier_ev": 1.473, "hole_barrier_ev": 3.889, "percent_with_a_gap": 100.0}, "partly_crystallised": false, "strongest_bragg_peak_of_the_cations": 0.248, "mean_atom_of_the_channel_faces": {"bonds_to_insulator_anions": 2.0, "bonds_to_insulator_cations": 0.0, "bonds_along_the_face": 0.0, "share_with_under_four_bonds": 0.0}, "largest_force_left_ev_angstrom": 0.301, "quench_ps": 13.8, "structure_from_learned_potential": {"lattice_angstrom": [[10.88, 0.0, 0.0], [0.0, 10.88, 0.0], [0.0, 0.0, 31.396]], "sites_fractional": [["Si", 0.0336, 0.0112, 0.4396], ["Si", 0.2326, 0.2271, 0.435], ["Si", 0.0122, 0.522, 0.4263], ["Si", 0.2179, 0.7321, 0.4352], ["Si", 0.5181, 0.0154, 0.435], ["Si", 0.723, 0.2263, 0.4441], ["Si", 0.528, 0.5193, 0.4329], ["Si", 0.73, 0.7304, 0.4259], ["Si", 0.1263, 0.3706, 0.3912], ["Si", 0.377, 0.1243, 0.3914], ["Si", 0.1263, 0.8771, 0.3895], ["Si", 0.3733, 0.6266, 0.3944], ["Si", 0.6299, 0.3686, 0.3928], ["Si", 0.8757, 0.1211, 0.3996], ["Si", 0.6228, 0.8804, 0.3889], ["Si", 0.8735, 0.6267, 0.3828], ["Si", 0.9947, 0.2462, 0.3498], ["Si", 0.2532, 0.0005, 0.3469], ["Si", 0.0022, 0.7558, 0.3447], ["Si", 0.2521, 0.4995, 0.3484], ["Si", 0.5002, 0.2509, 0.3478], ["Si", 0.7556, 0.0038, 0.3488], ["Si", 0.4959, 0.7505, 0.3478], ["Si", 0.7473, 0.4932, 0.3455], ["Si", 0.125, 0.125, 0.3032], ["Si", 0.375, 0.375, 0.3032], ["Si", 0.125, 0.625, 0.3032], ["Si", 0.375, 0.875, 0.3032], ["Si", 0.625, 0.125, 0.3032], ["Si", 0.875, 0.375, 0.3032], ["Si", 0.625, 0.625, 0.3032], ["Si", 0.875, 0.875, 0.3032], ["Si", 0.0, 0.0, 0.2599], ["Si", 0.25, 0.25, 0.2599], ["Si", 0.0, 0.5, 0.2599], ["Si", 0.25, 0.75, 0.2599], ["Si", 0.5, 0.0, 0.2599], ["Si", 0.75, 0.25, 0.2599], ["Si", 0.5, 0.5, 0.2599], ["Si", 0.75, 0.75, 0.2599], ["Si", 0.125, 0.375, 0.2166], ["Si", 0.375, 0.125, 0.2166], ["Si", 0.125, 0.875, 0.2166], ["Si", 0.375, 0.625, 0.2166], ["Si", 0.625, 0.375, 0.2166], ["Si", 0.875, 0.125, 0.2166], ["Si", 0.625, 0.875, 0.2166], ["Si", 0.875, 0.625, 0.2166], ["Si", 0.0, 0.25, 0.1733], ["Si", 0.25, 0.0, 0.1733], ["Si", 0.0, 0.75, 0.1733], ["Si", 0.25, 0.5, 0.1733], ["Si", 0.5, 0.25, 0.1733], ["Si", 0.75, 0.0, 0.1733], ["Si", 0.5, 0.75, 0.1733], ["Si", 0.75, 0.5, 0.1733], ["Si", 0.125, 0.125, 0.1299], ["Si", 0.375, 0.375, 0.1299], ["Si", 0.125, 0.625, 0.1299], ["Si", 0.375, 0.875, 0.1299], ["Si", 0.625, 0.125, 0.1299], ["Si", 0.875, 0.375, 0.1299], ["Si", 0.625, 0.625, 0.1299], ["Si", 0.875, 0.875, 0.1299], ["Si", 0.0063, 0.9958, 0.0867], ["Si", 0.2519, 0.2509, 0.0864], ["Si", 0.9983, 0.503, 0.0861], ["Si", 0.2526, 0.7502, 0.0858], ["Si", 0.5002, 0.0016, 0.0841], ["Si", 0.7489, 0.2525, 0.0845], ["Si", 0.5122, 0.4905, 0.0865], ["Si", 0.7451, 0.7554, 0.0872], ["Si", 0.1287, 0.3808, 0.044], ["Si", 0.3815, 0.1341, 0.0405], ["Si", 0.1377, 0.8815, 0.0401], ["Si", 0.3879, 0.6216, 0.0482], ["Si", 0.6373, 0.3781, 0.035], ["Si", 0.8806, 0.1245, 0.0458], ["Si", 0.6275, 0.8787, 0.0399], ["Si", 0.8721, 0.6344, 0.0451], ["Si", 0.02, 0.2351, 0.0041], ["Si", 0.2353, 0.0388, 0.9958], ["Si", 0.9841, 0.7741, 0.0037], ["Si", 0.2803, 0.4866, 0.0042], ["Si", 0.4825, 0.2754, 0.9925], ["Si", 0.7799, 0.9874, 0.9999], ["Si", 0.519, 0.7258, 0.001], ["Si", 0.7442, 0.5386, 0.9932], ["O", 0.0132, 0.894, 0.8046], ["O", 0.1815, 0.6958, 0.8044], ["O", 0.1892, 0.0058, 0.8483], ["Hf", 0.7256, 0.3723, 0.5466], ["Si", 0.3284, 0.6412, 0.5714], ["Hf", 0.727, 0.2554, 0.7726], ["Hf", 0.0979, 0.5369, 0.8351], ["O", 0.2369, 0.9793, 0.5451], ["O", 0.5442, 0.7468, 0.7238], ["O", 0.8219, 0.3884, 0.603], ["Si", 0.5051, 0.0607, 0.7324], ["Hf", 0.8508, 0.9301, 0.9105], ["O", 0.4427, 0.6966, 0.5456], ["Hf", 0.5638, 0.2334, 0.8824], ["O", 0.6635, 0.4269, 0.7288], ["O", 0.7962, 0.9517, 0.8479], ["O", 0.1755, 0.8651, 0.7235], ["Hf", 0.2171, 0.1114, 0.5904], ["Hf", 0.27, 0.9534, 0.6818], ["O", 0.2273, 0.7486, 0.5661], ["O", 0.4167, 0.5396, 0.7084], ["O", 0.7313, 0.2868, 0.8958], ["O", 0.6331, 0.2969, 0.6575], ["O", 0.8924, 0.1686, 0.7934], ["O", 0.1386, 0.9918, 0.6391], ["Hf", 0.7154, 0.8177, 0.7033], ["O", 0.5242, 0.0383, 0.8796], ["O", 0.3805, 0.3152, 0.7629], ["O", 0.4928, 0.0031, 0.7784], ["O", 0.5122, 0.2337, 0.9442], ["O", 0.8016, 0.7674, 0.4695], ["O", 0.4312, 0.5838, 0.8872], ["Hf", 0.2426, 0.4068, 0.6121], ["O", 0.6154, 0.1212, 0.4525], ["Hf", 0.7321, 0.4591, 0.6635], ["Hf", 0.3787, 0.863, 0.5242], ["O", 0.1206, 0.1334, 0.9878], ["O", 0.0206, 0.8885, 0.8979], ["O", 0.7333, 0.5411, 0.5344], ["O", 0.1144, 0.6125, 0.7022], ["O", 0.6428, 0.1719, 0.8216], ["O", 0.5007, 0.9312, 0.5644], ["Hf", 0.9968, 0.296, 0.6092], ["Hf", 0.8476, 0.801, 0.8108], ["O", 0.8007, 0.7601, 0.9066], ["Hf", 0.6138, 0.9818, 0.8257], ["O", 0.1507, 0.6491, 0.8876], ["O", 0.633, 0.6236, 0.4428], ["O", 0.9615, 0.6857, 0.8452], ["Hf", 0.0226, 0.074, 0.8255], ["O", 0.8272, 0.2169, 0.7201], ["Hf", 0.4756, 0.6601, 0.6666], ["O", 0.3741, 0.3786, 0.9882], ["O", 0.3353, 0.2592, 0.5743], ["O", 0.9286, 0.4882, 0.4679], ["O", 0.6263, 0.6303, 0.9841], ["O", 0.8724, 0.1626, 0.6359], ["O", 0.598, 0.9884, 0.6979], ["O", 0.0921, 0.3529, 0.8205], ["O", 0.3503, 0.1913, 0.8594], ["Hf", 0.3928, 0.3685, 0.5202], ["O", 0.08, 0.4582, 0.6417], ["O", 0.0323, 0.1267, 0.5802], ["O", 0.5815, 0.1923, 0.7312], ["Hf", 0.5249, 0.9357, 0.624], ["O", 0.7512, 0.0351, 0.9517], ["O", 0.592, 0.54, 0.64], ["O", 0.5107, 0.3815, 0.8516], ["Si", 0.4265, 0.5005, 0.8451], ["O", 0.9099, 0.4589, 0.6984], ["Hf", 0.1346, 0.8182, 0.8546], ["O", 0.4321, 0.7661, 0.9616], ["Si", 0.0614, 0.4771, 0.6926], ["Hf", 0.4758, 0.3736, 0.7135], ["Hf", 0.8296, 0.5554, 0.752], ["O", 0.8884, 0.8833, 0.984], ["O", 0.4666, 0.5707, 0.8023], ["O", 0.7087, 0.8741, 0.7715], ["O", 0.8359, 0.3951, 0.787], ["O", 0.7329, 0.6434, 0.7984], ["O", 0.3792, 0.0731, 0.6265], ["Hf", 0.9585, 0.9976, 0.6243], ["Hf", 0.7317, 0.1299, 0.6759], ["O", 0.131, 0.1241, 0.4489], ["O", 0.822, 0.5226, 0.9489], ["O", 0.9661, 0.1473, 0.8806], ["O", 0.6225, 0.0936, 0.6204], ["O", 0.2905, 0.0193, 0.9483], ["O", 0.4904, 0.4589, 0.4789], ["Hf", 0.0904, 0.7258, 0.7502], ["O", 0.2403, 0.7907, 0.4824], ["O", 0.0244, 0.697, 0.9622], ["O", 0.4564, 0.9404, 0.4737], ["O", 0.294, 0.2802, 0.479], ["O", 0.0156, 0.9383, 0.4839], ["O", 0.3927, 0.3375, 0.6542], ["O", 0.5523, 0.3244, 0.56], ["O", 0.3029, 0.8344, 0.8843], ["Hf", 0.003, 0.3101, 0.7671], ["O", 0.9525, 0.2921, 0.963], ["O", 0.3035, 0.4992, 0.5521], ["O", 0.0041, 0.6818, 0.5304], ["O", 0.1648, 0.2443, 0.6356], ["O", 0.1335, 0.1672, 0.7832], ["O", 0.7572, 0.635, 0.6966], ["O", 0.6216, 0.7919, 0.6465], ["Hf", 0.2722, 0.2769, 0.8109], ["O", 0.545, 0.816, 0.8354], ["Hf", 0.5636, 0.7115, 0.7867], ["Hf", 0.0843, 0.8424, 0.5334], ["Hf", 0.9043, 0.3057, 0.9038], ["O", 0.2435, 0.5632, 0.9626], ["O", 0.9759, 0.4676, 0.8822], ["Hf", 0.9333, 0.6344, 0.9128], ["O", 0.0106, 0.5396, 0.7749], ["O", 0.7535, 0.2823, 0.492], ["O", 0.8271, 0.9504, 0.6717], ["O", 0.9595, 0.885, 0.578], ["O", 0.9032, 0.7441, 0.7494], ["O", 0.2822, 0.456, 0.8372], ["O", 0.3384, 0.5926, 0.6214], ["O", 0.1157, 0.3644, 0.7203], ["Hf", 0.493, 0.2303, 0.6156], ["Hf", 0.8627, 0.6253, 0.5019], ["O", 0.3702, 0.0747, 0.7126], ["Hf", 0.337, 0.0198, 0.8884], ["Hf", 0.3197, 0.678, 0.9214], ["O", 0.384, 0.834, 0.6555], ["O", 0.1137, 0.6246, 0.442], ["O", 0.1066, 0.3689, 0.5683]]}, "structure_after_r2scan": {"lattice_angstrom": [[10.88, 0.0, 0.0], [0.0, 10.88, 0.0], [0.0, 0.0, 31.396]], "sites_fractional": [["Si", 0.0344, 0.0135, 0.4386], ["Si", 0.2319, 0.229, 0.434], ["Si", 0.0132, 0.5232, 0.4271], ["Si", 0.2191, 0.7326, 0.435], ["Si", 0.517, 0.0166, 0.4328], ["Si", 0.7213, 0.2254, 0.4391], ["Si", 0.5332, 0.5195, 0.4332], ["Si", 0.7305, 0.7347, 0.4243], ["Si", 0.1249, 0.372, 0.3913], ["Si", 0.3751, 0.1256, 0.3908], ["Si", 0.1269, 0.8774, 0.3897], ["Si", 0.3751, 0.6258, 0.3955], ["Si", 0.6291, 0.37, 0.3911], ["Si", 0.8766, 0.1204, 0.3987], ["Si", 0.6212, 0.881, 0.3875], ["Si", 0.8752, 0.6278, 0.3832], ["Si", 0.9954, 0.2465, 0.3492], ["Si", 0.2527, 0.0003, 0.3464], ["Si", 0.003, 0.7561, 0.3446], ["Si", 0.2524, 0.5001, 0.3486], ["Si", 0.4993, 0.2509, 0.3469], ["Si", 0.7558, 0.0037, 0.3479], ["Si", 0.4953, 0.7487, 0.3474], ["Si", 0.7489, 0.4951, 0.3452], ["Si", 0.125, 0.125, 0.3032], ["Si", 0.375, 0.375, 0.3032], ["Si", 0.125, 0.625, 0.3032], ["Si", 0.375, 0.875, 0.3032], ["Si", 0.625, 0.125, 0.3032], ["Si", 0.875, 0.375, 0.3032], ["Si", 0.625, 0.625, 0.3032], ["Si", 0.875, 0.875, 0.3032], ["Si", 0.0, 0.0, 0.2599], ["Si", 0.25, 0.25, 0.2599], ["Si", 0.0, 0.5, 0.2599], ["Si", 0.25, 0.75, 0.2599], ["Si", 0.5, 0.0, 0.2599], ["Si", 0.75, 0.25, 0.2599], ["Si", 0.5, 0.5, 0.2599], ["Si", 0.75, 0.75, 0.2599], ["Si", 0.125, 0.375, 0.2166], ["Si", 0.375, 0.125, 0.2166], ["Si", 0.125, 0.875, 0.2166], ["Si", 0.375, 0.625, 0.2166], ["Si", 0.625, 0.375, 0.2166], ["Si", 0.875, 0.125, 0.2166], ["Si", 0.625, 0.875, 0.2166], ["Si", 0.875, 0.625, 0.2166], ["Si", 0.0, 0.25, 0.1733], ["Si", 0.25, 0.0, 0.1733], ["Si", 0.0, 0.75, 0.1733], ["Si", 0.25, 0.5, 0.1733], ["Si", 0.5, 0.25, 0.1733], ["Si", 0.75, 0.0, 0.1733], ["Si", 0.5, 0.75, 0.1733], ["Si", 0.75, 0.5, 0.1733], ["Si", 0.125, 0.125, 0.1299], ["Si", 0.375, 0.375, 0.1299], ["Si", 0.125, 0.625, 0.1299], ["Si", 0.375, 0.875, 0.1299], ["Si", 0.625, 0.125, 0.1299], ["Si", 0.875, 0.375, 0.1299], ["Si", 0.625, 0.625, 0.1299], ["Si", 0.875, 0.875, 0.1299], ["Si", 0.0043, 0.9959, 0.0871], ["Si", 0.251, 0.25, 0.0867], ["Si", 0.9971, 0.5035, 0.0861], ["Si", 0.252, 0.75, 0.0862], ["Si", 0.4999, 0.9995, 0.0842], ["Si", 0.7471, 0.252, 0.0854], ["Si", 0.5099, 0.4907, 0.0867], ["Si", 0.746, 0.753, 0.0864], ["Si", 0.1227, 0.3761, 0.0446], ["Si", 0.3783, 0.1305, 0.0409], ["Si", 0.1357, 0.8806, 0.0407], ["Si", 0.3814, 0.6176, 0.0481], ["Si", 0.6317, 0.3724, 0.0359], ["Si", 0.8738, 0.1216, 0.0466], ["Si", 0.6212, 0.8709, 0.0393], ["Si", 0.8715, 0.6315, 0.0428], ["Si", 0.0134, 0.2293, 0.0056], ["Si", 0.2307, 0.0374, 0.9971], ["Si", 0.982, 0.779, 0.0033], ["Si", 0.2722, 0.4808, 0.0054], ["Si", 0.4746, 0.2722, 0.9935], ["Si", 0.7714, 0.9845, 0.0013], ["Si", 0.5137, 0.7144, 0.0002], ["Si", 0.738, 0.5274, 0.9949], ["O", 0.9855, 0.8759, 0.7991], ["O", 0.1492, 0.6954, 0.8042], ["O", 0.1713, 0.9867, 0.8445], ["Hf", 0.7159, 0.3818, 0.5376], ["Si", 0.3298, 0.6475, 0.5716], ["Hf", 0.7047, 0.25, 0.7754], ["Hf", 0.0649, 0.5381, 0.8327], ["O", 0.2387, 0.9843, 0.5454], ["O", 0.5282, 0.7696, 0.7209], ["O", 0.819, 0.3908, 0.5929], ["Si", 0.4933, 0.0614, 0.7287], ["Hf", 0.8148, 0.9041, 0.913], ["O", 0.4442, 0.706, 0.5467], ["Hf", 0.5402, 0.2217, 0.8826], ["O", 0.6311, 0.4138, 0.7478], ["O", 0.7481, 0.9008, 0.852], ["O", 0.1634, 0.8481, 0.7176], ["Hf", 0.2198, 0.1175, 0.5898], ["Hf", 0.266, 0.9366, 0.6784], ["O", 0.2255, 0.7515, 0.5661], ["O", 0.4356, 0.5498, 0.709], ["O", 0.7115, 0.2706, 0.8935], ["O", 0.6395, 0.3162, 0.6577], ["O", 0.8653, 0.1442, 0.7977], ["O", 0.139, 1.0, 0.6386], ["Hf", 0.7075, 0.8273, 0.7047], ["O", 0.4972, 0.0257, 0.8778], ["O", 0.3491, 0.3154, 0.7625], ["O", 0.476, 0.0085, 0.7747], ["O", 0.5015, 0.2261, 0.9451], ["O", 0.8001, 0.7795, 0.4677], ["O", 0.4071, 0.5844, 0.8872], ["Hf", 0.2392, 0.4172, 0.6114], ["O", 0.6141, 0.1224, 0.4503], ["Hf", 0.7259, 0.4729, 0.6462], ["Hf", 0.3794, 0.8695, 0.5232], ["O", 0.1161, 0.1312, 0.989], ["O", 0.9776, 0.9345, 0.8863], ["O", 0.7291, 0.553, 0.5311], ["O", 0.0907, 0.5888, 0.7132], ["O", 0.6178, 0.1602, 0.822], ["O", 0.5048, 0.9409, 0.5622], ["Hf", 0.9961, 0.303, 0.6046], ["Hf", 0.8251, 0.7819, 0.8052], ["O", 0.7878, 0.7348, 0.9242], ["Hf", 0.5872, 0.967, 0.823], ["O", 0.1255, 0.6382, 0.8873], ["O", 0.6382, 0.6246, 0.4429], ["O", 0.9303, 0.7043, 0.8565], ["Hf", 0.998, 0.0654, 0.8348], ["O", 0.8149, 0.2082, 0.7241], ["Hf", 0.494, 0.663, 0.6631], ["O", 0.3698, 0.3785, 0.9878], ["O", 0.3341, 0.2687, 0.5744], ["O", 0.9303, 0.4908, 0.4693], ["O", 0.6205, 0.6175, 0.9835], ["O", 0.8761, 0.1761, 0.6376], ["O", 0.5959, 0.9959, 0.6961], ["O", 0.0806, 0.3822, 0.7991], ["O", 0.3188, 0.1841, 0.86], ["Hf", 0.3914, 0.3731, 0.5193], ["O", 0.0724, 0.4672, 0.6407], ["O", 0.0317, 0.1338, 0.5789], ["O", 0.5632, 0.1967, 0.7284], ["Hf", 0.5268, 0.9442, 0.6216], ["O", 0.7316, 0.0232, 0.9523], ["O", 0.5855, 0.5487, 0.6223], ["O", 0.4824, 0.3735, 0.854], ["Si", 0.396, 0.492, 0.8478], ["O", 0.8793, 0.4808, 0.6905], ["Hf", 0.1035, 0.8109, 0.8554], ["O", 0.4237, 0.7508, 0.9607], ["Si", 0.0318, 0.4708, 0.6906], ["Hf", 0.4618, 0.3755, 0.7187], ["Hf", 0.7853, 0.5376, 0.7485], ["O", 0.8864, 0.8894, 0.985], ["O", 0.4278, 0.5553, 0.8025], ["O", 0.6985, 0.8869, 0.7709], ["O", 0.8374, 0.3819, 0.7818], ["O", 0.6924, 0.6435, 0.791], ["O", 0.3818, 0.0811, 0.6236], ["Hf", 0.9588, 0.007, 0.6238], ["Hf", 0.732, 0.1365, 0.6744], ["O", 0.1321, 0.1257, 0.4493], ["O", 0.8167, 0.4943, 0.9503], ["O", 0.9783, 0.1969, 0.876], ["O", 0.621, 0.1076, 0.6203], ["O", 0.2816, 0.0173, 0.9487], ["O", 0.5028, 0.4581, 0.4805], ["Hf", 0.0547, 0.7339, 0.7495], ["O", 0.2414, 0.7934, 0.4824], ["O", 0.0283, 0.7177, 0.9586], ["O", 0.4562, 0.9444, 0.4727], ["O", 0.2954, 0.285, 0.4778], ["O", 0.0155, 0.9417, 0.4835], ["O", 0.3931, 0.345, 0.6554], ["O", 0.5506, 0.3261, 0.558], ["O", 0.2644, 0.8284, 0.8901], ["Hf", 0.9787, 0.2667, 0.763], ["O", 0.9413, 0.279, 0.9642], ["O", 0.3068, 0.5072, 0.5511], ["O", 0.9967, 0.6906, 0.5301], ["O", 0.1628, 0.2542, 0.6329], ["O", 0.11, 0.1575, 0.7905], ["O", 0.6901, 0.6136, 0.6937], ["O", 0.6277, 0.8015, 0.6441], ["Hf", 0.2443, 0.2792, 0.8117], ["O", 0.4941, 0.8095, 0.8241], ["Hf", 0.5176, 0.6937, 0.7796], ["Hf", 0.0847, 0.8459, 0.5324], ["Hf", 0.8777, 0.3164, 0.9081], ["O", 0.2223, 0.5531, 0.964], ["O", 0.9508, 0.465, 0.8785], ["Hf", 0.9272, 0.6222, 0.9175], ["O", 0.9383, 0.6, 0.7845], ["O", 0.7531, 0.2861, 0.4864], ["O", 0.8228, 0.9618, 0.6701], ["O", 0.9647, 0.8932, 0.5786], ["O", 0.8648, 0.7522, 0.7337], ["O", 0.251, 0.4469, 0.8434], ["O", 0.3373, 0.5965, 0.6216], ["O", 0.0577, 0.3386, 0.7116], ["Hf", 0.4913, 0.2422, 0.6151], ["Hf", 0.8597, 0.6346, 0.4988], ["O", 0.3592, 0.0648, 0.7075], ["Hf", 0.3121, 0.0122, 0.8876], ["Hf", 0.2961, 0.6721, 0.9238], ["O", 0.3888, 0.8318, 0.6496], ["O", 0.1154, 0.6251, 0.4434], ["O", 0.1095, 0.3813, 0.5662]]}, "definitions": "The barrier for holes is the channel's valence edge less the insulator's, and that for electrons is the insulator's conduction edge less the channel's. By our own rule, the glass's valence edge passes over one filled level for every 20 anions, which in oxides usually puts it 0.2 to 0.7 eV under the highest, and with nitrogen can put it further. Its conduction edge passes over up to as many empty levels that are spread over fewer than ten atoms.", "run_times": ["r²SCAN and HSE06 on the channel's crystal in our DFT code (8 atoms): 26 s on 16 vCPUs (Intel Xeon).", "melt, quench and vibrations of the glass with PET-MAD, 6 runs (99 atoms): 1,576 to 2,757 s each on 4 vCPUs (AMD EPYC).", "r²SCAN relaxation of the glass in our DFT code, 6 runs (99 atoms): 158 to 299 s each on 16 vCPUs (AMD EPYC, Intel Xeon).", "levels of the glass in our DFT code, once with HSE06 and twice with dielectric-dependent PBE0, 6 runs (99 atoms): 419 to 753 s each on 16 vCPUs (AMD EPYC, Intel Xeon).", "melt and quench of the insulator on the channel with PET-MAD, 10 runs (218 atoms): 436 to 1,356 s each on 16 vCPUs (AMD EPYC, Intel Xeon).", "r²SCAN relaxation of the stack in our DFT code, 10 runs (218 atoms): 200 to 692 s each on 16 vCPUs (AMD EPYC, Intel Xeon)."]}